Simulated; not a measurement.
{"formula": "Sr4IrPd", "space_group": "C2/c", "property": "Bader charges", "method": {"name": "r²SCAN, with Bader's analysis of the density", "program": "our DFT code", "known_error": "In our tests on over 100 crystals, our DFT code's and VASP's mean charges of an element differed by 0.01 e in the median, and by about 0.3 e at most, in perchlorates, where our DFT code's match a calculation with all the electrons."}, "notes": ["Sites are numbered by element in the order of the structure's list, and are given only where an element's atoms differ by 0.05 e or more.", "A Bader charge is not an oxidation state: in a salt it's usually smaller, and in an alloy it also counts how the atoms share the space.", "Our own script averages the atoms' charges, and gives any maximum of the density on a bond between two like atoms of a non-metal or metalloid to those atoms.", "Electrons between the atoms, as in an electride, count as an atom's unless the density has a maximum there.", "The values leave out spin–orbit coupling."], "structure": {"cell": {"a": 8.844, "b": 13.462, "c": 6.816, "beta": 104.34}, "sites": [["Sr", "8f", 0.0979, 0.1731, 0.0284], ["Sr", "8f", 0.2012, 0.434, 0.4393], ["Ir", "4e", 0, 0.0007, 0.25], ["Pd", "4e", 0, 0.6302, 0.25]], "relaxed_in": "r²SCAN", "starting_structure": "a calculated one from the Alexandria database"}, "values": {"mean_charges_e": {"Sr": 1.09, "Ir": -2.15, "Pd": -2.2}, "charges_of_unlike_sites_e": {"Sr1": 1.03, "Sr2": 1.15}, "mean_basin_volumes_Å3": {"Sr": 25.8, "Ir": 40.0, "Pd": 53.3}}, "ground_state": {"method": "r²SCAN", "program": "our DFT code", "energy_above_hull_meV_per_atom": 81, "magnetic_order": "none"}, "run_times": {"this_property": ["Our DFT code, r²SCAN single point with Bader charges (12 atoms, 252 k-points): 14 s on 16 vCPUs (AMD EPYC)."]}}